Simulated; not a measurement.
{"material": "amorphous Sb₂₃Si₆Te₆₀S₁₁", "family": "selector and phase-change alloys", "design": {"base": "Te", "second": "Sb", "second_percent": 23, "third": "Si", "third_percent": 6, "fourth": "S", "fourth_percent": 11}, "nominal_atomic_percent": {"S": 11.0, "Sb": 23.0, "Si": 6.0, "Te": 60.0}, "method": "One cell of this glass, which learned potentials quenched from the melt and DFT then relaxed. One cell's values scatter about the glass's. The melts were cooled under a load, which was chosen to bring six trial glasses near their measured densities. So fast a quench leaves more disorder than a real glass has, and the composition may really crystallise or unmix. VASP then calculated the cells in r²SCAN+rVV10 at one k-point, without spin. A cell counts as relaxed if no force is over 0.15 eV/Å. A learned potential proposes how the ions follow a strain or a field, and directions in which it slides are pinned. That can leave one cell's modulus a fifth too high. The moduli are Voigt's averages, an upper bound. Neighbours are counted within 0.4 Å of the sum of their covalent radii but not across four-membered rings, and their means are over the atoms. The mean bond length averages each kind of bond's median. The formation energy is from the elements' crystals and molecules, whose runs had their own cutoff and k-meshes, with no correction. The electrons' responses are plain r²SCAN's. The spectrum is of independent electrons on a finer mesh, with the empty bands raised by HSE06's shift. Tauc's line is fitted where α is 100,000 to 400,000 per cm. The index is at 1550 nm, from that spectrum alone. The index leaves out the defects' absorption, below the Tauc gap or under 0.25 eV in r²SCAN. A nearly gapless cell's index can be a fifth from the others'.", "check_against_measurements": {"summary": "Against measurements on chalcogenide films and glasses, this method's mean error, and its root-mean-square error in a change, were: density 3% low and 4% (32 cases, and 1 with no value); Young's modulus 14% low and 20% (32 cases); index 7% high and 11% (18 cases); dielectric constant κ 4% high and 24% (8 cases, and 2 with no value); Tauc gap 22% low and 29% (27 cases). Over amorphous materials of all sorts, they were 1% high and 2% for 50 bond lengths, and 1% high and 13% for 53 coordination numbers. Between like materials the Tauc gap did no better than predicting no change. There were too few cases to judge dielectric constant κ. No formation energy or thermal conductivity was compared.", "properties": {"density": {"bar": "met", "least_change_taken_as_resolved": "10%"}, "Young's modulus": {"bar": "missed, with an error in a change of 20%, against a bar of 13% and 44% for predicting no change", "least_change_taken_as_resolved": "22%"}, "refractive index": {"bar": "missed, with an error in a change of 11%, against a bar of 3.5% and 22% for predicting no change", "least_change_taken_as_resolved": "13%"}, "mean bond length": {"bar": "missed, with an error in a change of 2.7% among films, against a bar of 2% and 22% for predicting no change", "least_change_taken_as_resolved": "4%"}, "mean coordination number": {"bar": "missed, with an error in a change of 13% (15% among films), against a bar of 10% and 69% for predicting no change", "least_change_taken_as_resolved": "17%"}}, "failed": {"Tauc gap, between like materials": "an error in a change of 29%, against a bar of 9% and 24% for predicting no change"}}, "atoms_in_the_cell": {"S": 11, "Sb": 22, "Si": 6, "Te": 59}, "density_g_per_cm3": 5.353, "youngs_modulus_gpa": 23.862, "mean_coordination": 2.51, "mean_bond_length_angstrom": 2.746, "formation_energy_ev_per_atom": -0.058, "bulk_modulus_gpa": 16.912, "shear_modulus_gpa": 9.433, "failures": [], "structure_from_the_learned_potential": {"cubic_cell_side_angstrom": 14.709, "positions_angstrom": {"S": [[13.704, 14.189, 2.042], [4.789, 2.921, 11.91], [0.143, 2.787, 3.159], [11.856, 1.839, 3.891], [13.164, 8.57, 4.616], [12.337, 5.245, 4.043], [12.966, 13.598, 13.478], [10.281, 13.991, 1.023], [0.538, 6.848, 2.834], [12.514, 2.023, 0.457], [10.104, 3.181, 9.376]], "Sb": [[6.465, 8.71, 2.258], [7.062, 4.133, 3.552], [3.037, 1.323, 11.148], [11.291, 1.372, 7.956], [11.853, 3.358, 11.506], [0.594, 5.967, 6.745], [9.863, 10.47, 9.68], [13.325, 10.572, 12.971], [2.299, 8.699, 14.049], [7.469, 1.336, 10.074], [4.746, 1.217, 1.657], [11.424, 13.972, 11.424], [3.482, 2.505, 7.316], [1.122, 10.391, 7.723], [4.687, 4.857, 10.321], [5.59, 4.951, 1.111], [4.995, 13.21, 4.39], [10.757, 13.309, 3.562], [10.604, 5.225, 7.963], [6.565, 7.908, 12.401], [7.838, 10.883, 6.183], [5.348, 12.519, 11.111]], "Si": [[13.856, 8.475, 2.584], [12.812, 6.494, 14.146], [13.33, 1.544, 2.348], [13.237, 3.346, 4.485], [13.959, 6.555, 4.577], [12.208, 14.571, 0.473]], "Te": [[0.04, 5.108, 0.309], [7.52, 5.016, 11.513], [6.343, 10.758, 13.446], [7.847, 7.375, 0.145], [5.144, 0.082, 9.001], [3.857, 7.453, 8.146], [5.976, 3.92, 7.879], [1.817, 8.328, 9.833], [1.639, 13.105, 9.44], [3.554, 11.791, 7.781], [10.564, 8.319, 7.254], [13.758, 3.326, 6.907], [1.633, 12.855, 13.657], [2.173, 10.646, 11.894], [7.142, 2.85, 14.395], [4.125, 14.105, 13.242], [12.858, 13.411, 7.099], [13.98, 7.846, 12.361], [5.087, 5.855, 5.53], [4.315, 10.268, 0.678], [7.162, 14.403, 12.341], [0.808, 0.505, 7.677], [1.799, 14.47, 5.102], [9.407, 14.147, 9.005], [6.678, 12.838, 2.095], [0.145, 12.203, 5.216], [10.747, 5.254, 13.539], [10.64, 10.078, 13.848], [4.272, 7.085, 2.926], [0.913, 1.493, 13.166], [5.131, 10.382, 5.154], [13.18, 8.156, 8.243], [9.283, 11.873, 12.2], [5.232, 1.774, 4.374], [8.949, 2.891, 1.772], [3.2, 3.467, 1.132], [4.009, 6.687, 13.117], [11.016, 11.583, 6.077], [8.587, 6.84, 3.496], [11.795, 7.817, 1.319], [0.009, 10.578, 1.596], [2.043, 3.729, 9.433], [2.262, 8.373, 5.917], [9.889, 8.176, 11.416], [7.031, 10.497, 8.996], [2.485, 4.332, 5.216], [13.343, 1.099, 10.143], [7.255, 13.652, 6.262], [9.073, 2.474, 5.965], [12.696, 5.809, 9.77], [8.506, 0.459, 4.118], [7.583, 7.384, 5.981], [2.078, 10.559, 3.497], [8.495, 6.626, 9.389], [10.027, 1.521, 12.682], [2.898, 13.842, 2.161], [12.929, 11.406, 10.362], [8.792, 11.32, 3.069], [0.193, 4.063, 12.459]]}}, "structure_relaxed_by_dft": {"cubic_cell_side_angstrom": 14.93, "positions_angstrom": {"S": [[13.842, 14.423, 2.214], [4.995, 2.921, 11.976], [0.1, 2.782, 3.314], [11.966, 1.96, 3.948], [13.512, 8.616, 4.675], [12.609, 5.332, 4.099], [13.225, 13.854, 13.732], [10.55, 14.185, 0.965], [0.627, 6.862, 2.896], [12.795, 2.037, 0.522], [10.14, 3.15, 9.085]], "Sb": [[6.806, 8.785, 2.21], [7.135, 4.227, 3.57], [3.152, 1.392, 11.222], [11.477, 1.253, 7.931], [12.011, 3.463, 11.762], [0.64, 5.937, 6.841], [9.908, 11.011, 10.138], [13.437, 10.744, 13.299], [2.37, 8.805, 14.172], [7.591, 1.299, 10.059], [4.678, 1.265, 1.722], [11.611, 14.297, 11.686], [3.504, 2.576, 7.291], [1.139, 10.404, 7.945], [4.909, 4.856, 10.406], [5.603, 4.992, 1.114], [5.118, 13.463, 4.657], [10.657, 13.62, 3.375], [10.868, 5.18, 7.967], [6.711, 8.104, 12.605], [7.819, 10.923, 6.344], [5.366, 12.823, 11.171]], "Si": [[14.177, 8.495, 2.632], [13.057, 6.634, 14.366], [13.489, 1.581, 2.475], [13.397, 3.4, 4.589], [14.268, 6.585, 4.637], [12.54, 14.821, 0.52]], "Te": [[0.062, 5.178, 0.203], [7.748, 5.076, 11.516], [6.286, 10.845, 13.682], [7.97, 7.276, 0.09], [5.266, 14.921, 9.054], [3.946, 7.536, 8.308], [6.029, 3.834, 7.919], [1.907, 8.424, 10.042], [1.699, 13.333, 9.662], [3.465, 11.999, 7.893], [10.873, 9.213, 7.769], [13.796, 3.402, 7.046], [1.674, 13.132, 13.784], [2.132, 10.836, 12.09], [7.191, 2.88, 14.702], [4.206, 14.267, 13.42], [13.019, 13.319, 7.285], [14.06, 8.065, 12.526], [5.302, 6.06, 5.587], [4.311, 10.35, 0.644], [7.294, 14.633, 12.379], [0.607, 0.312, 7.818], [1.616, 14.568, 5.275], [9.637, 14.355, 9.206], [6.436, 13.054, 2.166], [0.186, 12.136, 5.253], [11.044, 5.246, 13.89], [10.68, 10.123, 13.946], [4.489, 7.36, 3.062], [0.963, 1.512, 13.183], [5.141, 10.631, 5.325], [13.451, 8.116, 8.308], [9.337, 12.373, 12.82], [5.408, 1.984, 4.413], [9.067, 2.912, 1.81], [3.166, 3.553, 1.236], [4.135, 6.878, 13.151], [11.297, 11.431, 6.089], [8.851, 7.186, 3.541], [12.086, 7.882, 1.393], [0.171, 10.55, 1.555], [2.149, 3.712, 9.539], [2.33, 8.386, 6.141], [10.028, 8.54, 11.606], [7.139, 10.645, 9.136], [2.553, 4.419, 5.283], [13.435, 1.225, 10.266], [7.61, 13.799, 6.262], [9.104, 2.298, 6.124], [12.686, 5.978, 9.991], [8.51, 0.6, 3.962], [7.776, 7.454, 6.059], [2.072, 10.685, 3.6], [8.642, 6.64, 9.384], [10.196, 1.66, 12.945], [2.99, 14.035, 2.336], [13.046, 11.627, 10.706], [8.711, 11.618, 2.928], [0.063, 4.056, 12.587]]}}, "run_times": ["melt and quench on a learned NEP in LAMMPS, and an anneal on PET-MAD-S 1.6, 6 runs (98 to 102 atoms): 1,076 to 1,202 s each on 4 vCPUs (AMD EPYC).", "r²SCAN+rVV10 relaxation in VASP, 6 runs (98 to 102 atoms): 931 to 3,409 s each on 16 vCPUs (AMD EPYC, Intel Xeon).", "r²SCAN response to a field in VASP, with no result, 2 runs: 145 to 156 s each on 16 vCPUs (AMD EPYC).", "r²SCAN+rVV10 elastic constants in VASP, 5 runs (98 to 102 atoms): 1,523 to 2,465 s each on 16 vCPUs (AMD EPYC).", "HSE06 levels in VASP, 3 runs (98 to 102 atoms): 169 to 275 s each on 16 vCPUs (AMD EPYC).", "r²SCAN optical spectrum in VASP, 3 runs (98 to 102 atoms): 500 to 1,426 s each on 16 vCPUs (AMD EPYC, Intel Xeon).", "r²SCAN response to a field in VASP (102 atoms): 5,232 s on 16 vCPUs (AMD EPYC).", "r²SCAN+rVV10 force constants in VASP (102 atoms): 877 s on 16 vCPUs (AMD EPYC)."]}